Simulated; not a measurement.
{"formula": "NaHoS2", "space_group": "R-3m", "property": "orbital make-up of the electronic states", "method": {"name": "r²SCAN, with Löwdin's projections of the states", "program": "our DFT code", "known_error": "In our tests on 61 crystals, our DFT code and VASP agreed within 0.05 eV on a centre and 1 point on a share nine times in ten, but another choice of orbitals often changes a share by 10 to 60% of itself, and typically moves a centre by 0.1 eV, or by 0.3 for an early metal's d and 0.7 for a metal's p."}, "notes": ["Our DFT code projects the states on free atoms' orbitals, made orthogonal by Löwdin's method, and our own script averages over energy, so counts and shares are approximate.", "A shell's centre is the mean energy of the middle 80% of its filled states, over all its element's atoms, and its marks are the means around their 10% and 90% points. Its count includes its share of the bonds, so a formally empty shell has one too.", "Energies are from the valence-band top, and states are counted down to −17 eV. A shell may have gaps between its marks, so its centre is a mean and needn't be a level. Weight in a distant band can pull a mark far out, and the centre too.", "The shares of the highest filled and the lowest empty state are means over any states that are degenerate with them. Those within 0.3 eV can differ, since a flatter band nearby can outweigh that state.", "The rest of the states lies in shells that aren't named, such as most elements' outer s, or in no orbital, as between the atoms. Most metals' empty p shells aren't projected on, so their neighbours' counts and shares take in part of that weight.", "The d shell of Ho is wide enough to take in part of the neighbours' states, so its weight in the filled states can be too high.", "The remaining notes are on the crystal's structure and ground state.", "Ho is calculated as trivalent, with its 4f electrons held in the core, so their moment and levels are left out. Its PAW file is pslibrary's, regenerated with an added f projector that was set by agreement with VASP.", "The gap in r²SCAN is usually too narrow, but the 4f levels that are left out, above all Pr's and Tb's, can really lie inside a wide gap, and make the real one narrower still."], "caution": "The crystal's structure or ground state is in some doubt; see the notes after the results.", "structure": {"cell": {"a": 3.949, "c": 19.832}, "sites": [["Na", "3a", 0, 0, 0], ["Ho", "3b", 0, 0, 0.5], ["S", "6c", 0, 0, 0.2424]], "relaxed_in": "r²SCAN", "starting_structure": "a measured one from the Crystallography Open Database"}, "values": {"filled_shells": {"Ho 5d": {"electrons_per_atom": 1.8, "centre_eV": null, "lower_mark_eV": null, "upper_mark_eV": -1.2}, "S 3p": {"electrons_per_atom": 4.9, "centre_eV": -1.58, "lower_mark_eV": -2.8, "upper_mark_eV": -0.5}}, "shares_within_0.3_eV_of_the_valence_band_top_percent": {"S 3p": 97, "Ho 5d": 2, "the rest": 2}, "shares_within_0.3_eV_of_the_conduction_band_bottom_percent": {"Ho 5d": 78, "S 3p": 9, "the rest": 12}, "shares_of_the_highest_filled_state_percent": {"S 3p": 99, "the rest": 1}, "shares_of_the_lowest_empty_state_percent": {"Ho 5d": 80, "S 3p": 8, "the rest": 12}}, "ground_state": {"method": "r²SCAN", "program": "our DFT code", "energy_above_hull_meV_per_atom": 0, "magnetic_order_without_4f_moments": "none"}, "notes_on_the_results": {"notes": ["Part of Ho 5d lies far down, among the s bands, which pull its lower mark down to −11.3 eV, and can pull its centre too, which comes out at −3.06 eV, so neither is given as a value.", "The remaining notes are on the crystal's structure and ground state.", "Learned potentials relaxed some other structures of this formula and put them higher, and DFT didn't calculate them, so one may still be lower."]}, "run_times": {"this_property": ["Our DFT code, r²SCAN single point with density of states (4 atoms, 8×8×8 k-mesh, 17×17×17 k-mesh for the density of states): 21 s on 4 vCPUs (AMD EPYC)."]}}